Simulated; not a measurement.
{"material": "Ruddlesden–Popper Sr₅Ti₄O₁₃ with 2 Zr for Ti in 2 formula units, in the lowest arrangement found, stress-free", "wanted": "its permittivity, soft modes and gap, as a capacitor's dielectric", "series": ["Ruddlesden–Popper Sr₅Ti₄O₁₃ with n times 1 Zr for Ti, in the lowest arrangement found, stress-free: the share changes", "Ruddlesden–Popper Sr₅Ti₄O₁₃ with 2 M for Ti in 2 formula units, in the lowest arrangement found, stress-free: M changes"], "method": "Plane-wave PAW DFT in VASP 6.6.1 (a patched build, r10), at 0 K and without spin, in a neutral periodic cell, Sr₁₀Ti₆Zr₂O₂₆. It has a cutoff of 600 eV, mostly the GW potentials, a correction for Pulay stress, and 16 k-points, moved a quarter of a step off Γ. The learned potential PET-MAD relaxed all 10 distinct arrangements of the added and missing atoms. It then searched for distortions from 214 shaken starts, and PBEsol relaxed its lowest 5 minima and went on from the lowest. The arrangements had two searches, of which the second and longer favoured symmetric ones, and replaced the first only if PBEsol put it 3 meV per formula unit lower. As the cell repeats, its added Zr atoms form endless sheets of sites under 4 Å apart. Each functional relaxed the atoms and the lattice itself, and went on downhill wherever a vibration at Γ was unstable, alone or with a strain, whose stiffness was taken from the learned potential. So only distortions with this cell's period were tried. PBEsol then relaxed the cell again from forms in which some or all of its oppositely polarised chains of octahedra were made parallel, and from the forms into which a field of 1 MV/cm, in any functional, had switched it while storing under a quarter of its work. The forms that the field gave in r²SCAN+rVV10 were also relaxed in their own functional. None ended in another form of this phase that was clearly lower. Force constants are by central differences: along all 129 directions in PBEsol, and along the soft and polar ones (30 in r²SCAN+rVV10 and 29 in the LDA) in the others, with PBEsol's between the rest. Optical permittivities and Born charges are by perturbation theory, which VASP doesn't have for meta-GGAs. So each permittivity that is labelled r²SCAN+rVV10 has that functional's structure and forces, but PBEsol's optical part and Born charges on that structure. For fields of 1 MV/cm, the atoms are relaxed at fixed strain under the field's forces on their zero-field Born charges, with the symmetry that the field leaves. Gaps are on a finer mesh through Γ. A hybrid's is for the r²SCAN+rVV10 structure, as PBEsol's gap there plus the hybrid's change from it on a coarse mesh. The dielectric-dependent hybrid is PBE0 with its share of exact exchange set to 1 over PBEsol's mean optical permittivity there.", "definitions": "Permittivities are relative and at fixed strain, for one domain with classical ions at 0 K, and have no part from moving walls, hopping defects or carriers. a, b and c are the conventional axes of the ideal Ruddlesden–Popper structure, as this cell deforms them. Where it shears them, values along a, b and c are along the three perpendicular directions that lie nearest to them. A mean is a third of the trace. A numerical range is for every force constant being 0.1 eV/Å² stiffer or softer, and a permittivity is given as over a value where a direction that carries a dipole is too flat to resolve. The permittivity between two fields is the change in electric displacement over the change in field, each applied to the relaxed cell. An axis's soft mode is the lowest transverse vibration that gives at least a tenth of the ions' permittivity along it, or else the one that gives most. Where several give about a tenth, a slight change in the forces can change which that is. A negative frequency is an imaginary one. A polar distortion is one that allows a polarisation which the ions on their ideal sites wouldn't, and may be only a dopant's off-centring. Shifts are from the nearest ideal sites, less the anions' mean shift. Their polarisation has no part from the electrons, and includes that of the atoms that move around a dopant or vacancy, which isn't ferroelectricity. Space groups hold within 0.012 Å, and coordinations are Hoppe's effective ones. A cell's framework is the bonds of the cations on Ti's sites, up to 1.3 times each one's mean length. The cell counts as its phase while it keeps most of the ideal framework's bonds, gains few others, and keeps roughly its shape, so it may be tilted, distorted, or rebuilt around a dopant.", "known_errors": ["Against measurements, where the first method is judged by marks that were set beforehand. In these checks alone, a cell with any polar distortion counts as having a 1/ε of 0, since none of the measured crystals is ferroelectric.", "1/ε of titanates and KTaO₃ at room temperature, in r²SCAN+rVV10, PBEsol and the LDA: 5 values are off by a mean 46%, 61% and 32%, or with signs −43%, −61% and −12% (mark 20%). That misses. Scored again afterwards, with each polar cell's own permittivity: 5 values are off by a mean 36%, 42% and 32%, or with signs −33%, −41% and −12%.", "1/ε of rutile, titanates and BaZrO₃ under 50 K, in r²SCAN+rVV10, PBEsol and the LDA: 6 values are off by a mean 32%, 49% and 31%, or with signs −27%, −49% and −2.7% (mark 20%). That misses.", "1/ε between undoped oxides or their axes, in r²SCAN+rVV10, PBEsol and the LDA: 20 changes are off by 23%, 24% and 26% of their mean size (mark 50%); the sign is right in 20, 20 and 20 of 20 (mark 80%). That passes. Scored again afterwards, with each polar cell's own permittivity: 20 changes are off by 24%, 26% and 26% of their mean size; the sign is right in 20, 19 and 20 of 20.", "1/ε with doping or alloying, in rutile, perovskites and MgO, where Al in rutile has only a sign, in r²SCAN+rVV10, PBEsol and the LDA: 7 changes are off by 132%, 122% and 136% of their mean size (mark 50%); the sign is right in 8, 5 and 7 of 10 (mark 80%). That misses. Scored again afterwards, with each polar cell's own permittivity: 7 changes are off by 62%, 72% and 63% of their mean size; the sign is right in 8, 6 and 7 of 10.", "Whether a crystal, alloy or strained film is ferroelectric when cold, in r²SCAN+rVV10, PBEsol and the LDA: it's right in 17, 15 and 17 of 19 (mark 80%). That passes.", "SrTiO₃'s permittivity between ±1 MV/cm at room temperature, from a fit that is probably extrapolated, and which of two directions in rutile a field lowers more, in r²SCAN+rVV10, PBEsol and the LDA: 1 value is off by 39%, 54% and 17%, or with signs 39%, 54% and 17% (mark 30%); the sign is right in 1, 1 and 1 of 1 (mark 100%). That misses.", "Undoped oxides' soft modes at room temperature, in r²SCAN+rVV10, PBEsol and the LDA: 11 values are off by a mean 17%, 27% and 15%, or with signs −14%, −27% and −9% (mark 15%). That misses.", "Undoped oxides' lattice constants at room temperature, in r²SCAN+rVV10, PBEsol and the LDA: 12 values are off by a mean 0.2%, 0.3% and 1.2%, or with signs −0.2%, −0.3% and −1.2% (mark 0.5%). That passes.", "Undoped oxides' optical permittivity, which for the first method is PBEsol's on its structure, in r²SCAN+rVV10, PBEsol and the LDA: 7 values are off by a mean 15%, 16% and 15%, or with signs 15%, 16% and 15% (mark 10%). That misses.", "Undoped oxides' gaps, mostly optical ones, in HSE06, the dielectric-dependent hybrid, r²SCAN+rVV10, PBEsol and the LDA: 18 values are off by a mean 8%, 6%, 29%, 42% and 40%, or with signs −2.6%, 3.0%, −29%, −42% and −40% (mark 10%); 11 changes are off by 38%, 20%, 38%, 48% and 43% of their mean size (mark 50%); the sign is right in 10, 11, 10, 9 and 10 of 11 (mark 80%). That passes.", "A ferroelectric cell's permittivity is that of one frozen domain. So a dopant or strain that makes it more polar can lower it here, and yet raise it at room temperature, by bringing the Curie point nearer. No such permittivity has a check against measurements.", "A finer k-mesh moved a soft mode's force constant by up to 0.1 eV/Å² in rutile, anatase and SrTiO₃, which is about 3% of a permittivity of 100, and 30% of one of 1,000. Equivalent axes can differ by as much. Four cases were repeated whole on finer meshes, which moved their gaps by under 1%.", "In the first 63 repeats in Quantum ESPRESSO, with other potentials, PBEsol's 1/ε differed by a median 3%. Soft crystals differed more: KTaO₃'s permittivity was about 330 here and 2,500 there, and BaO's 109 and 75.", "A doped cell is one arrangement, and not an average over them. So the arrangement, and the cell's shape, can decide the sign of a change, and of a trend with the share.", "The learned potential slightly favours polar forms. Of the first 135 cells that were searched again from another seed, two ended lower, by 1 and 4 meV per formula unit. "], "doubts": ["Some of these results are doubtful; see the notes after them."], "static_permittivity_along_a_b_c": {"r²SCAN+rVV10": [203, 203, 34.5], "PBEsol": [98.0, 98.0, 35.7]}, "mean_static_permittivity": {"r²SCAN+rVV10": 147, "PBEsol": 77.2}, "principal_static_permittivities": {"r²SCAN+rVV10": [34.5, 173, 232], "PBEsol": [35.6, 85.3, 111]}, "optical_permittivity_along_a_b_c": {"PBEsol on the r²SCAN+rVV10 structure": [5.42, 5.42, 5.31], "PBEsol": [5.34, 5.34, 5.28]}, "along b (the most polarisable axis in PBEsol)": {"static_permittivity's_numerical_range": {"r²SCAN+rVV10": [180, 244], "PBEsol": [92.3, 105]}, "permittivity_between_fields_of_±1_MV_per_cm": {"r²SCAN+rVV10": 169, "PBEsol": 189}, "polarisation_gained_in_each_field_uC_per_cm2": {"r²SCAN+rVV10": [10.86, 18.91], "PBEsol": [11.92, 21.42]}, "energy_stored_in_each_field_J_per_cm3": {"r²SCAN+rVV10": [3.96, 3.99], "PBEsol": [5.02, 6.31]}}, "soft_mode_along_a_b_c_per_cm": {"r²SCAN+rVV10": [63, 63, 182], "PBEsol": [119, 119, 218]}, "its_share_of_the_ions'_permittivity": {"r²SCAN+rVV10": [0.1, 0.1, 0.12], "PBEsol": [0.11, 0.11, 0.18]}, "the_cell's_lowest_and_highest_optical_vibration_per_cm": {"PBEsol": [55, 820]}, "gap_eV": {"r²SCAN+rVV10": 2.31, "PBEsol": 2.02, "HSE06": 3.45, "dielectric-dependent hybrid": 3.59}, "dielectric-dependent_hybrid's_share_of_exact_exchange": 0.186, "space_group": {"r²SCAN+rVV10": "Cc, with a polar distortion", "PBEsol": "Cc, with a polar distortion", "LDA": "Cc, with a polar distortion"}, "a_b_c_A": {"r²SCAN+rVV10": [3.935, 3.935, 36.392], "PBEsol": [3.937, 3.937, 36.209]}, "angles_deg": {"r²SCAN+rVV10": [90.0, 90.0, 90.0], "PBEsol": [89.9, 90.1, 90.0]}, "volume_per_formula_unit_A3": {"r²SCAN+rVV10": 281.8, "PBEsol": 280.57}, "mean_polar_shift_of_Ti_along_a_b_c_A": {"r²SCAN+rVV10": [-0.024, 0.024, 0.009], "PBEsol": [-0.027, 0.027, 0.009]}, "polarisation_of_the_ions'_shifts_by_formal_charges_uC_per_cm2": {"r²SCAN+rVV10": 3.6, "PBEsol": 4.2}, "mean_angle_at_the_anions_that_join_octahedra_deg": {"r²SCAN+rVV10": 171.1, "PBEsol": 168.4}, "what_explains_them_in_r²SCAN+rVV10": {"by_element": {"Sr": {"mean_bond_A": 2.704, "shortest_bond_A": 2.463, "coordination": 9.8, "largest_shift_A": 0.19, "mean_PBEsol_born_charge_along_a_b_c_e": [2.45, 2.45, 2.67]}, "Ti": {"mean_bond_A": 1.959, "shortest_bond_A": 1.906, "coordination": 5.9, "largest_shift_A": 0.16, "mean_PBEsol_born_charge_along_a_b_c_e": [6.86, 6.86, 6.05]}, "Zr": {"mean_bond_A": 2.066, "shortest_bond_A": 2.045, "coordination": 5.9, "largest_shift_A": 0.02, "mean_PBEsol_born_charge_along_a_b_c_e": [6.04, 6.04, 6.33]}, "O": {"largest_shift_A": 0.57, "mean_PBEsol_born_charge_along_a_b_c_e": [-2.99, -2.99, -2.91]}}, "framework's_bonds": {"ideal": 48, "lost": 0, "new": 0}, "valence_edge": {"over_the_mean_potential_at_the_oxygen_cores_eV": 121.96, "elements'_shares": {"O": 0.96}}, "conduction_edge": {"over_the_mean_potential_at_the_oxygen_cores_eV": 124.27, "elements'_shares": {"Ti": 0.95}}}, "changes": {"from": "Ruddlesden–Popper Sr₅Ti₄O₁₃, stress-free", "1000 over the mean static permittivity": {"r²SCAN+rVV10": 4.3, "PBEsol": 11.8, "methods_agree_on_the_sign": "yes"}, "the permittivity between fields of ±1 MV/cm along the most polarisable axis": {"r²SCAN+rVV10": 2.0, "PBEsol": -2.0, "methods_agree_on_the_sign": "too close to tell"}, "the gap, in eV": {"r²SCAN+rVV10": 0.06, "PBEsol": 0.18, "HSE06": 0.07, "dielectric-dependent hybrid": 0.2, "methods_agree_on_the_sign": "too close to tell"}}, "r²SCAN+rVV10_structure": {"cell_A": [[3.935, 3.935, 0.0], [3.936, -3.936, -0.003], [-1.961, -1.974, -18.196]], "fractional_positions": {"Sr": "0.2130 0.5028 0.4292; 0.1139 0.5039 0.2264; 0.9939 0.4945 0.9900; 0.7162 0.0028 0.4292; 0.2894 0.9972 0.5758; 0.6125 0.0039 0.2264; 0.3902 0.9925 0.7804; 0.4961 0.9945 0.9900; 0.7864 0.4972 0.5758; 0.8902 0.4925 0.7804", "Ti": "0.3351 0.4932 0.6707; 0.4424 0.4886 0.8856; 0.1672 0.0052 0.3337; 0.8357 0.9932 0.6707; 0.9432 0.9886 0.8856; 0.6666 0.5052 0.3337", "Zr": "0.0545 0.0001 0.1090; 0.5545 0.5001 0.1090", "O": "0.0873 0.2519 0.6713; 0.0840 0.7519 0.6713; 0.1855 0.2629 0.8873; 0.2019 0.7629 0.8873; 0.2880 0.5042 0.5645; 0.3816 0.5056 0.7790; 0.4127 0.2528 0.3335; 0.5869 0.2535 0.6740; 0.3744 0.1791 0.1064; 0.6815 0.2444 0.8836; 0.2142 0.9980 0.4402; 0.7765 0.0042 0.5645; 0.1213 0.9978 0.2251; 0.8975 0.0056 0.7790; 0.9862 0.0044 0.9925; 0.4209 0.7528 0.3335; 0.5871 0.7535 0.6740; 0.2320 0.6791 0.1064; 0.7021 0.7444 0.8836; 0.9181 0.7459 0.3307; 0.9126 0.2459 0.3307; 0.7344 0.8212 0.1110; 0.8765 0.3212 0.1110; 0.7260 0.4980 0.4402; 0.6038 0.4978 0.2251; 0.5063 0.5044 0.9925"}}, "notes_on_the_results": {"doubts": ["In r²SCAN+rVV10, PBEsol and the LDA a field of 1 MV/cm seems to switch the cell to another polarisation or form, so the permittivity between the fields includes that jump, and may not be reversible.", "In r²SCAN+rVV10, PBEsol and the LDA the cell is polar, so its permittivity may be a frozen ferroelectric's, and far from that at room temperature."]}, "run_times": ["a search with the learned potential PET-MAD (44 atoms): 527 s on 16 vCPUs (AMD EPYC).", "a search with the learned potential PET-MAD (44 atoms): 389 s on 32 vCPUs (Intel Xeon).", "PBEsol relaxation in VASP, 28 runs (44 atoms): 508 to 1,581 s each on 32 vCPUs (AMD EPYC, Intel Xeon).", "PBEsol forces on displaced atoms in VASP, 23 runs (44 atoms): 1,160 to 2,956 s each on 32 vCPUs (AMD EPYC, Intel Xeon).", "r²SCAN+rVV10 relaxation in VASP, 4 runs (44 atoms): 2,728 to 6,494 s each on 32 vCPUs (AMD EPYC, Intel Xeon).", "PBEsol permittivity and Born charges by perturbation theory in VASP, 2 runs (44 atoms): 7,409 to 9,079 s each on 32 vCPUs (AMD EPYC).", "r²SCAN+rVV10 forces on displaced atoms in VASP, 22 runs (44 atoms): 877 to 2,891 s each on 32 vCPUs (AMD EPYC, Intel Xeon).", "r²SCAN+rVV10 relaxation under constant forces in VASP, 5 runs (44 atoms): 2,825 to 3,613 s each on 32 vCPUs (AMD EPYC, Intel Xeon).", "PBEsol relaxation under constant forces in VASP, 7 runs (44 atoms): 679 to 1,443 s each on 32 vCPUs (AMD EPYC, Intel Xeon).", "LDA relaxation in VASP (44 atoms): 1,302 s on 32 vCPUs (AMD EPYC).", "LDA forces on displaced atoms in VASP, 8 runs (44 atoms): 690 to 1,778 s each on 32 vCPUs (AMD EPYC).", "LDA permittivity and Born charges by perturbation theory in VASP (44 atoms): 11,699 s on 32 vCPUs (Intel Xeon).", "LDA relaxation under constant forces in VASP, 4 runs (44 atoms): 557 to 1,748 s each on 32 vCPUs (Intel Xeon).", "r²SCAN+rVV10 levels on a fine mesh in VASP (44 atoms): 449 s on 32 vCPUs (Intel Xeon).", "PBEsol levels on a fine mesh in VASP, 2 runs (44 atoms): 369 to 460 s each on 32 vCPUs (AMD EPYC, Intel Xeon).", "LDA levels on a fine mesh in VASP (44 atoms): 418 s on 32 vCPUs (Intel Xeon).", "HSE06 single point in VASP (44 atoms): 2,213 s on 32 vCPUs (Intel Xeon).", "dielectric-dependent hybrid single point in VASP (44 atoms): 2,475 s on 32 vCPUs (AMD EPYC)."]}